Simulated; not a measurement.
{"material": "amorphous SiO₂/largely crystalline HfO₂ with an oxide layer of 75% Mo and 25% La", "family": "dipole layers between amorphous silica and largely crystalline hafnia", "design": {"dopant": "Mo", "codopant": "La", "share": 25}, "added_cations_1e14_per_cm2": {"La": 1.81, "Mo": 5.44}, "method": "Learned potentials made this structure. NEP89 quenched the two films, and PET-MAD relaxed them, and then, with every mass set to 25 u, melted the middle of the stack at 5000 K, held it at 3200 K for 4.5 ps, cooled it to 1400 K in 9 ps and then to 100 K, and relaxed it. r²SCAN at 500 eV (PAW, Γ point, dipole correction) then relaxed it for up to 12 steps, towards 0.12 eV/Å. Atoms tagged 0 stayed where the potentials put them, and those tagged 2 moved as one body. The undoped stacks' and crystalline oxides' values were calculated beforehand in the DFT code, with the same PAW files. A threshold shift is the vacuum step of a blank, which is the same stack with a layer of HfO₂, less this stack's.", "check_against_measurements": "This method missed its check: for six elements, differences between mean shifts were 0.32 V off, where 0.25 was allowed and predicting no change gives 0.44. That supports a large change's direction, and not its size. The other quantities are unchecked. No measured shift was compared for Mo.", "limits": "There is no silicon channel, gate metal or fixed charge, and the layer was put at the interface by hand. The potentials have no explicit long-range electrostatics. PET-MAD's energies favour large dipoles more than r²SCAN's do, so it probably exaggerates differences between layers. The slab's free faces can set its gap. The melt's height is fixed by an assumed volume for each oxide, which the added thickness mostly repeats.", "note": "This is one small glass. Its step scatters from glass to glass by 0.6 to 1.2 V, depending on the layer, so only the mean of many is a prediction. A state's shares are as the DFT code divides it among the atoms, and another division would give other shares.", "zero_of_the_shifts": "The blank only adds HfO₂ to HfO₂, which should shift nothing, yet its vacuum step lies 0.26 ± 0.05 V from that of the stack with no layer, for an unknown cause. So the zero of these shifts is unsure by about that much, and those from the blank were mostly more negative than the measured ones.", "threshold_shift_of_all_cells_V": {"mean": -0.326, "standard_error": 0.084, "cells": 125, "mean_from_the_stack_with_no_layer": -0.053}, "r2SCAN": {"vacuum_step_hafnia_less_silica_eV": -0.753, "slab_gap_eV": 1.849, "highest_filled_state_shares": {"Si": 0.0, "O": 0.96, "Hf": 0.04, "Mo": 0.0, "La": 0.0}, "lowest_empty_state_shares": {"Si": 0.0, "O": 0.37, "Hf": 0.04, "Mo": 0.58, "La": 0.0}, "threshold_shift_V": -0.727, "largest_force_left_eV_per_angstrom": 0.117, "dopants": {"La": {"effective_coordination_number": 4.22, "oxygen_bond_angstrom": 2.355, "share_of_its_oxygens_on_Si": 0.45, "share_of_its_oxygens_on_Hf": 0.36}, "Mo": {"effective_coordination_number": 4.03, "oxygen_bond_angstrom": 1.807, "share_of_its_oxygens_on_Si": 0.07, "share_of_its_oxygens_on_Hf": 0.64}}, "Si_O_Si_bridges": 45, "oxygens_on_one_Si": 6, "O_O_bonds": 0}, "structure_from_the_learned_potentials": {"cell_angstrom": [10.5, 10.5, 31.0], "elements": "Si O Si O O O O O O Si O O Si O O O Si O O O Si O O O Si O O O O O Si O Si Si Si Si Si Si O O O O O Si Si O O O Si O O Si O Si Si O O Si O Si O O O O Si O O O O O Si O O Hf O O O O O O O O Hf Hf O Hf O O Hf O O O O O O O O O Hf Hf Hf Hf Hf Hf Hf O Hf O O O O O Hf Hf Hf Hf O O O Hf O O O Hf O O O Hf O O O O O Hf Hf O O O O Hf O Hf O O Mo Mo Mo Mo O O O O O O La O La O O O Mo O O O Mo O O O O O O O O", "tags": "00101001100001000111111100000101000011100011011011010110011001000110111021122122111211212121211222121211122111121121221122221122221212211212122111111111111111111111111111111", "positions_angstrom": [[4.132, 8.754, 6.194], [2.688, 8.373, 5.492], [10.109, 9.654, 12.351], [7.721, 10.191, 6.555], [10.223, 9.27, 13.979], [3.812, 10.216, 6.802], [1.936, 1.716, 6.312], [4.252, 3.007, 10.468], [5.748, 8.286, 10.995], [5.612, 3.394, 6.906], [0.353, 2.418, 8.402], [10.269, 0.332, 6.908], [8.254, 7.881, 8.729], [9.304, 2.86, 10.594], [8.756, 3.938, 8.164], [3.432, 5.638, 8.612], [9.342, 2.672, 8.995], [2.168, 1.629, 10.991], [1.783, 6.948, 12.517], [6.778, 3.247, 10.89], [3.282, 7.414, 12.144], [5.692, 5.522, 10.356], [7.911, 1.722, 12.634], [1.17, 6.398, 10.008], [0.407, 1.832, 6.864], [3.043, 1.366, 8.581], [9.001, 9.326, 8.712], [4.945, 4.82, 6.482], [0.233, 7.231, 5.813], [0.2, 8.548, 11.351], [9.237, 6.753, 6.252], [3.387, 7.446, 10.491], [8.638, 3.799, 6.537], [2.546, 6.866, 9.237], [3.883, 5.871, 7.057], [1.753, 7.31, 6.339], [0.588, 6.963, 11.403], [7.541, 0.202, 12.938], [4.432, 0.242, 10.576], [9.83, 2.774, 6.036], [2.514, 5.866, 6.162], [5.71, 3.415, 8.51], [0.968, 0.365, 15.88], [1.619, 1.528, 12.513], [7.04, 8.724, 6.336], [8.732, 4.319, 15.373], [0.275, 0.595, 12.283], [8.46, 1.379, 8.517], [5.569, 3.878, 10.054], [8.511, 9.732, 12.042], [4.424, 7.41, 7.082], [8.622, 5.814, 12.812], [5.634, 8.903, 5.532], [6.507, 6.844, 10.931], [8.13, 3.02, 11.713], [9.16, 6.843, 7.875], [8.917, 5.226, 5.824], [3.516, 1.566, 10.141], [7.85, 7.152, 10.078], [3.354, 1.25, 7.013], [6.888, 8.104, 7.857], [9.814, 6.086, 11.764], [7.098, 3.296, 6.24], [4.581, 2.198, 6.501], [8.854, 0.055, 7.667], [3.759, 8.92, 12.497], [6.01, 10.298, 12.637], [1.863, 7.658, 7.959], [7.143, 6.508, 12.409], [4.209, 6.384, 13.048], [4.956, 9.604, 11.618], [8.114, 7.74, 5.589], [9.169, 1.544, 25.454], [3.72, 8.768, 19.778], [10.467, 8.256, 21.68], [6.36, 1.542, 25.504], [9.17, 5.046, 25.452], [4.789, 8.622, 21.474], [1.43, 3.293, 23.692], [3.925, 8.543, 25.455], [10.256, 1.11, 21.1], [4.954, 4.978, 17.094], [0.792, 4.114, 18.507], [10.464, 10.291, 25.081], [9.232, 4.433, 18.073], [6.294, 10.286, 21.36], [3.92, 1.549, 25.45], [4.973, 5.294, 21.576], [7.797, 1.544, 23.981], [2.136, 7.386, 20.267], [3.961, 6.792, 23.495], [0.517, 3.201, 16.747], [9.176, 8.545, 25.454], [7.471, 5.116, 21.732], [1.713, 2.843, 19.733], [3.917, 5.047, 25.456], [6.359, 5.042, 25.505], [3.955, 3.3, 23.495], [5.888, 3.454, 21.57], [5.214, 6.793, 25.081], [8.471, 5.028, 19.937], [2.549, 5.044, 23.979], [3.483, 1.506, 20.176], [0.894, 3.057, 21.623], [6.109, 7.034, 21.22], [6.68, 3.294, 23.691], [10.467, 6.793, 25.076], [9.593, 3.413, 20.638], [9.22, 1.631, 15.549], [5.035, 10.45, 19.644], [5.056, 1.574, 21.518], [9.206, 3.292, 23.497], [5.772, 3.581, 18.242], [8.21, 8.692, 18.628], [7.797, 5.044, 23.98], [5.649, 6.816, 17.784], [9.209, 10.292, 23.497], [1.11, 5.044, 25.502], [2.356, 1.713, 21.875], [3.263, 5.3, 20.261], [1.11, 1.542, 25.508], [6.366, 8.545, 25.506], [6.683, 10.292, 23.689], [5.21, 3.294, 25.079], [7.295, 8.561, 21.905], [6.436, 8.107, 19.418], [6.685, 6.795, 23.694], [5.217, 10.292, 25.079], [1.433, 10.294, 23.692], [3.96, 10.29, 23.498], [10.342, 8.712, 18.954], [9.21, 6.795, 23.494], [6.667, 5.412, 18.947], [2.552, 8.545, 23.981], [2.546, 1.544, 23.982], [2.52, 10.324, 19.73], [4.404, 3.556, 19.925], [1.436, 6.795, 23.687], [9.213, 9.412, 16.699], [10.46, 3.292, 25.081], [4.362, 8.768, 17.762], [7.802, 8.544, 23.982], [1.117, 8.542, 25.504], [8.703, 7.087, 19.846], [8.822, 1.572, 20.255], [8.996, 3.216, 16.575], [4.273, 5.618, 14.796], [5.038, 0.035, 17.48], [2.39, 5.163, 18.453], [0.117, 5.583, 19.966], [4.385, 0.379, 15.935], [7.459, 7.495, 17.155], [7.108, 3.125, 19.895], [7.858, 10.289, 14.47], [2.506, 2.415, 15.111], [6.728, 10.227, 17.303], [7.423, 7.979, 14.862], [9.265, 1.725, 18.576], [4.704, 3.965, 14.529], [2.07, 4.738, 21.783], [0.256, 7.518, 20.213], [4.463, 6.761, 19.54], [1.238, 2.881, 13.32], [7.552, 1.515, 21.839], [9.868, 10.424, 15.431], [7.857, 10.396, 19.908], [2.711, 0.897, 13.527], [4.563, 1.817, 18.085], [5.341, 6.961, 15.596], [7.251, 2.877, 17.091], [8.398, 4.223, 12.735], [2.676, 5.522, 15.342], [8.916, 6.554, 14.188]]}, "structure_after_r2SCAN": {"cell_angstrom": [10.5, 10.5, 31.0], "elements": "Si O Si O O O O O O Si O O Si O O O Si O O O Si O O O Si O O O O O Si O Si Si Si Si Si Si O O O O O Si Si O O O Si O O Si O Si Si O O Si O Si O O O O Si O O O O O Si O O Hf O O O O O O O O Hf Hf O Hf O O Hf O O O O O O O O O Hf Hf Hf Hf Hf Hf Hf O Hf O O O O O Hf Hf Hf Hf O O O Hf O O O Hf O O O Hf O O O O O Hf Hf O O O O Hf O Hf O O Mo Mo Mo Mo O O O O O O La O La O O O Mo O O O Mo O O O O O O O O", "tags": "00101001100001000111111100000101000011100011011011010110011001000110111021122122111211212121211222121211122111121121221122221122221212211212122111111111111111111111111111111", "positions_angstrom": [[4.132, 8.754, 6.194], [2.688, 8.373, 5.492], [10.023, 9.629, 12.116], [7.721, 10.191, 6.555], [10.207, 9.217, 13.72], [3.812, 10.216, 6.802], [1.936, 1.716, 6.312], [4.25, 2.979, 10.472], [5.73, 8.28, 10.902], [5.612, 3.394, 6.906], [0.353, 2.418, 8.402], [10.269, 0.332, 6.908], [8.254, 7.881, 8.729], [9.304, 2.862, 10.59], [8.756, 3.938, 8.164], [3.432, 5.638, 8.612], [9.342, 2.672, 8.995], [2.124, 1.721, 10.963], [1.702, 7.044, 12.502], [6.764, 3.159, 10.851], [3.239, 7.36, 12.16], [5.695, 5.485, 10.358], [7.918, 1.696, 12.634], [1.181, 6.338, 10.008], [0.407, 1.832, 6.864], [3.043, 1.366, 8.581], [9.001, 9.326, 8.712], [4.945, 4.82, 6.482], [0.233, 7.231, 5.813], [0.119, 8.514, 11.13], [9.237, 6.753, 6.252], [3.361, 7.451, 10.503], [8.638, 3.799, 6.537], [2.546, 6.866, 9.237], [3.883, 5.871, 7.057], [1.753, 7.31, 6.339], [0.546, 6.961, 11.355], [7.506, 0.159, 12.812], [4.302, 0.184, 10.566], [9.83, 2.774, 6.036], [2.514, 5.866, 6.162], [5.71, 3.415, 8.51], [0.844, 0.062, 15.859], [1.467, 1.463, 12.412], [7.04, 8.724, 6.336], [8.73, 4.008, 15.131], [0.157, 0.574, 11.981], [8.46, 1.379, 8.517], [5.563, 3.844, 10.054], [8.426, 9.736, 11.828], [4.424, 7.41, 7.082], [8.553, 5.819, 12.83], [5.634, 8.903, 5.532], [6.487, 6.835, 10.888], [8.112, 2.989, 11.69], [9.16, 6.843, 7.875], [8.917, 5.226, 5.824], [3.476, 1.566, 10.142], [7.847, 7.12, 10.06], [3.354, 1.25, 7.013], [6.888, 8.104, 7.857], [9.782, 6.129, 11.837], [7.098, 3.296, 6.24], [4.581, 2.198, 6.501], [8.854, 0.055, 7.667], [3.836, 8.816, 12.545], [5.96, 10.334, 12.526], [1.863, 7.658, 7.959], [7.093, 6.553, 12.387], [4.053, 6.224, 13.03], [4.913, 9.562, 11.568], [8.114, 7.74, 5.589], [8.946, 1.315, 25.264], [3.483, 8.545, 19.578], [10.246, 8.002, 21.544], [6.138, 1.313, 25.315], [8.947, 4.818, 25.262], [4.511, 8.419, 21.3], [1.208, 3.064, 23.503], [3.703, 8.314, 25.266], [9.944, 0.973, 20.964], [4.711, 4.74, 16.877], [0.528, 3.865, 18.404], [10.242, 10.062, 24.891], [8.994, 4.214, 17.863], [6.028, 10.07, 21.206], [3.698, 1.32, 25.26], [4.75, 5.03, 21.413], [7.575, 1.315, 23.792], [1.881, 7.211, 20.022], [3.739, 6.563, 23.306], [0.336, 2.933, 16.656], [8.953, 8.316, 25.265], [7.265, 4.869, 21.523], [1.504, 2.578, 19.58], [3.695, 4.818, 25.266], [6.136, 4.813, 25.316], [3.732, 3.071, 23.306], [5.682, 3.2, 21.386], [4.992, 6.564, 24.891], [8.262, 4.867, 19.732], [2.326, 4.815, 23.79], [3.22, 1.287, 20.005], [0.642, 2.798, 21.463], [5.814, 6.825, 21.115], [6.458, 3.065, 23.502], [10.244, 6.564, 24.887], [9.445, 3.259, 20.337], [9.113, 1.34, 15.476], [4.812, 10.241, 19.454], [4.794, 1.351, 21.348], [8.984, 3.063, 23.308], [5.571, 3.344, 18.022], [7.952, 8.514, 18.47], [7.574, 4.815, 23.791], [5.427, 6.587, 17.642], [8.986, 10.063, 23.307], [0.888, 4.815, 25.313], [2.112, 1.46, 21.698], [3.044, 5.036, 20.078], [0.887, 1.313, 25.319], [6.144, 8.316, 25.317], [6.461, 10.063, 23.499], [4.987, 3.065, 24.889], [7.033, 8.342, 21.727], [6.191, 7.866, 19.284], [6.462, 6.566, 23.505], [4.994, 10.063, 24.89], [1.211, 10.065, 23.503], [3.737, 10.061, 23.308], [10.042, 8.651, 18.857], [8.987, 6.566, 23.305], [6.452, 5.142, 18.722], [2.33, 8.316, 23.792], [2.324, 1.315, 23.792], [2.293, 10.108, 19.515], [4.215, 3.314, 19.719], [1.214, 6.566, 23.497], [9.055, 9.048, 16.454], [10.238, 3.063, 24.892], [4.158, 8.557, 17.584], [7.579, 8.315, 23.793], [0.894, 8.313, 25.314], [8.476, 6.916, 19.657], [8.522, 1.397, 20.046], [8.826, 2.957, 16.404], [4.024, 5.39, 14.77], [4.866, -0.202, 17.308], [2.159, 4.868, 18.3], [-0.12, 5.457, 19.734], [4.287, 0.078, 15.723], [7.213, 7.29, 17.026], [6.925, 2.849, 19.682], [7.81, 10.111, 14.3], [2.317, 2.133, 15.082], [6.573, 9.973, 17.186], [7.126, 7.881, 14.78], [9.004, 1.487, 18.377], [4.329, 3.712, 14.432], [1.823, 4.502, 21.578], [0.008, 7.373, 20.022], [4.226, 6.524, 19.387], [1.06, 2.734, 13.323], [7.28, 1.341, 21.662], [9.773, 10.14, 15.29], [7.582, 10.214, 19.764], [2.476, 0.695, 13.413], [4.348, 1.587, 17.831], [5.097, 6.78, 15.516], [7.035, 2.694, 16.823], [8.302, 4.246, 12.652], [2.425, 5.442, 15.288], [8.725, 6.474, 14.262]]}, "run_times": ["melt and quench of 2 cells with the learned potential PET-MAD, 64 runs (173 atoms): 2,351 to 5,609 s each on 4 vCPUs (AMD EPYC, Intel Xeon).", "r²SCAN relaxation, 127 runs (173 atoms): 161 to 933 s each on 16 vCPUs (AMD EPYC, Intel Xeon).", "HSE06 single point, 4 runs (173 atoms): 524 to 1,061 s each on 16 vCPUs (AMD EPYC, Intel Xeon)."]}